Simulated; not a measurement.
{"formula": "CaGeP2", "space_group": "C2/c", "property": "orbital make-up of the electronic states", "method": {"name": "r²SCAN, with Löwdin's projections of the states", "program": "our DFT code", "known_error": "In our tests on 61 crystals, our DFT code and VASP agreed within 0.05 eV on a centre and 1 point on a share nine times in ten, but another choice of orbitals often changes a share by 10 to 60% of itself, and typically moves a centre by 0.1 eV, or by 0.3 for an early metal's d and 0.7 for a metal's p."}, "notes": ["Our DFT code projects the states on free atoms' orbitals, made orthogonal by Löwdin's method, and our own script averages over energy, so counts and shares are approximate.", "A shell's centre is the mean energy of the middle 80% of its filled states, over all its element's atoms, and its marks are the means around their 10% and 90% points. Its count includes its share of the bonds, so a formally empty shell has one too.", "Energies are from the valence-band top, and states are counted down to −17 eV. A shell may have gaps between its marks, so its centre is a mean and needn't be a level. Weight in a distant band can pull a mark far out, and the centre too.", "The shares of the highest filled and the lowest empty state are means over any states that are degenerate with them. Those within 0.3 eV can differ, since a flatter band nearby can outweigh that state.", "The rest of the states lies in shells that aren't named, such as most elements' outer s, or in no orbital, as between the atoms. Most metals' empty p shells aren't projected on, so their neighbours' counts and shares take in part of that weight.", "The empty d shell of Ca is projected on for the shares, and not for the counts.", "The d shell of Ca is wide enough to take in part of the neighbours' states, so its weight in the filled states can be too high.", "The remaining notes are on the crystal's structure and ground state.", "The gap in r²SCAN is typically 20 to 30% too narrow, by our tests."], "structure": {"cell": {"a": 10.515, "b": 10.273, "c": 13.557, "beta": 100.88}, "sites": [["Ca", "8f", 0.0074, 0.1672, 0.3886], ["Ca", "8f", 0.2036, 0.4598, 0.1255], ["Ge", "8f", 0.1019, 0.1858, 0.6522], ["Ge", "8f", 0.1411, 0.4385, 0.8458], ["P", "4e", 0, 0.4101, 0.25], ["P", "4e", 0, 0.9465, 0.25], ["P", "8f", 0.0143, 0.3445, 0.9501], ["P", "8f", 0.1818, 0.0351, 0.5504], ["P", "8f", 0.241, 0.197, 0.2424]], "relaxed_in": "r²SCAN", "starting_structure": "a calculated one from the Alexandria database"}, "values": {"filled_shells": {"Ge 4s": {"electrons_per_atom": 1.3, "centre_eV": -9.8, "lower_mark_eV": -12.9, "upper_mark_eV": -5.4}, "Ge 4p": {"electrons_per_atom": 2.5, "centre_eV": null, "lower_mark_eV": null, "upper_mark_eV": -2.0}, "P 3p": {"electrons_per_atom": 4.1, "centre_eV": -2.37, "lower_mark_eV": -5.8, "upper_mark_eV": -0.5}}, "shares_within_0.3_eV_of_the_valence_band_top_percent": {"P 3p": 85, "Ca 3d": 8, "Ge 4p": 2, "Ge 4s": 1, "the rest": 4}, "shares_within_0.3_eV_of_the_conduction_band_bottom_percent": {"P 3p": 32, "Ge 4s": 24, "Ca 3d": 21, "Ge 4p": 5, "the rest": 18}, "shares_of_the_highest_filled_state_percent": {"P 3p": 89, "Ca 3d": 6, "Ge 4p": 2, "the rest": 4}, "shares_of_the_lowest_empty_state_percent": {"P 3p": 38, "Ge 4s": 28, "Ca 3d": 12, "Ge 4p": 2, "the rest": 20}}, "ground_state": {"method": "r²SCAN", "program": "our DFT code", "energy_above_hull_meV_per_atom": 75, "magnetic_order": "none"}, "notes_on_the_results": {"notes": ["Part of Ge 4p lies far down, among the s bands, which pull its lower mark down to −10.6 eV, and can pull its centre too, which comes out at −5.26 eV, so neither is given as a value."]}, "run_times": {"this_property": ["Our DFT code, r²SCAN single point with density of states, 2 runs (32 atoms, 48 k-points, 320-point k-mesh for the density of states): 1.7 to 1.8 min each on 16 vCPUs (AMD EPYC).", "Of these, the runs added for the analysis of the shells (methods run: r²SCAN) used 27 vCPU-minutes.", "Of these, the runs added for the analysis of the band edges (methods run: r²SCAN) used 29 vCPU-minutes.", "A calculation may also rest on runs that weren't added for it."]}}